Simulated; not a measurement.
{"formula": "Ta4NiSi", "space_group": "I422", "property": "electric field gradients and quadrupole couplings", "method": {"name": "r²SCAN", "program": "our DFT code", "known_error": "In our tests on 74 crystals, 83 quadrupole couplings of various elements lay typically 10% from the measured ones, and within 25% four times in five, though small ones can be far off."}, "notes": ["The gradients are for atoms at rest. Vzz is the tensor's principal value of largest size. A coupling is the size of eQVzz/h, for the isotope's tabulated quadrupole moment Q (Stone, IAEA, INDC(NDS)-0833, 2021).", "Spin–orbit coupling is left out, which can move the gradients at and beside Ta. In our tests it moved some heavy elements' by next to nothing, and Bi's in Bi₂Se₃ by over half.", "The gradient at Ni is less sure than the known error says. In our repeats of gradients over 0.3 × 10²¹ V/m² that passed our other checks, our DFT code's and VASP's sizes differed by over a quarter at 17 of 48 sites of Ni and 12 of 44 of Ir, against 4% of all others."], "caution": "Some of these results are doubtful; see the notes after them.", "values": {"sites": {"Ta": {"Vzz_1e21_V_per_m2": -13.0, "asymmetry": 0.07, "isotope": "181Ta", "quadrupole_coupling_size_MHz": 996, "highest_NQR_line_MHz": 213}, "Ni": {"Vzz_1e21_V_per_m2": 3.41, "asymmetry": 0.0, "Vzz_axis": "along c (towards a neighbouring Si)", "isotope": "61Ni", "quadrupole_coupling_size_MHz": 13.3, "highest_NQR_line_MHz": 6.67}, "Si": {"Vzz_1e21_V_per_m2": 1.81, "asymmetry": 0.0}}}, "structure": {"cell": {"a": 6.185, "c": 4.947}, "sites": [["Ta", "8j", 0.1589, 0.6589, 0.25], ["Ni", "2a", 0, 0, 0], ["Si", "2b", 0, 0, 0.5]], "relaxed_in": "r²SCAN", "starting_structure": "a calculated one from the Open Quantum Materials Database"}, "ground_state": {"method": "r²SCAN", "program": "our DFT code", "energy_above_hull_meV_per_atom": 0, "magnetic_order": "none"}, "notes_on_the_results": {"notes": ["By Löwdin's projections, Ni's d orbitals hold 8.68 electrons, and dxy + dx²−y² − (dxz + dyz)/2 − dz² is +0.02, with z along the axis of Vzz. These counts move charge from anions to cations, so they compare only between sites with like neighbours, and to about 0.03 electron. A positive imbalance makes Vzz more positive, but uneven p orbitals, which aren't counted, often outweigh it.", "At Ta and Si, a coarser mesh of k-points may change the gradient by up to a quarter, or by 0.04 × 10²¹ V/m² where it is small."]}, "run_times": {"this_property": ["Our DFT code, r²SCAN single point with electric field gradients (6 atoms, 17×17×17 k-mesh): 15 s on 16 vCPUs (AMD EPYC).", "Our DFT code, r²SCAN single point with electric field gradients (6 atoms, 13×13×13 k-mesh): 35 s on 4 vCPUs (AMD EPYC).", "Our DFT code, r²SCAN single point (6 atoms, 10×10×10 k-mesh): 21 s on 4 vCPUs (AMD EPYC).", "Together these used 7.7 vCPU-minutes."]}}